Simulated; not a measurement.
{"formula": "RbCuThTe3", "space_group": "Cmcm", "property": "refractive index and optical absorption", "method": {"name": "r²SCAN+rVV10 by independent particles, moved to HSE06's gap, without excitons, local fields, phonons or spin–orbit coupling", "program": "dft", "known_error": "In our tests on 54 crystals with direct gaps over 1.2 eV, it missed the refractive index measured below the gap by 3% on average, while Abbe numbers were about a quarter too high, and absorption near the edge was often only half the measured."}, "notes": ["If p, d or f levels of Te form a band edge, spin–orbit coupling mixes them, which can brighten a weak or forbidden transition, though not one that parity forbids, and can shrink the spread between polarisations.", "The onsets share the error of HSE06's gap. In our tests on 80 compounds of Cu or Ag, HSE06 missed the measured gap by 0.35 eV on average, and was usually too narrow.", "Coordinates of k are in the reciprocal axes of the conventional cell.", "The remaining notes are on the crystal's structure and ground state.", "r²SCAN+rVV10 puts Cu's and Ag's filled d levels too high, so such a compound's gap is typically 0.6 to 1.1 eV too narrow, and can close.", "With spin–orbit coupling a gap in r²SCAN+rVV10 is usually too narrow, so it needn't be nearer the real one than the gap without."], "caution": "Some of these results are doubtful; see the notes after them.", "structure": {"cell": {"a": 4.427, "b": 15.89, "c": 11.613}, "sites": [["Rb", "4c", 0, 0.2551, 0.25], ["Cu", "4c", 0, 0.5317, 0.25], ["Th", "4a", 0, 0, 0], ["Te", "4c", 0, 0.9342, 0.25], ["Te", "8f", 0, 0.3701, 0.5668]], "relaxed_in": "r²SCAN+rVV10", "starting_structure": "a calculated one from the Alexandria database"}, "values": {"refractive_index_at_long_wavelengths": 2.67, "electronic_permittivity": 7.16, "refractive_index_at_589_nm": 3.08, "refractive_index_at_589_nm_by_polarisation": {"along a": 3.18, "along b": 2.84, "along c": 3.22}, "birefringence_at_long_wavelengths": 0.272, "birefringence_at_589_nm": 0.375, "abbe_number": null, "onset_of_direct_absorption_at_1_per_μm_eV": 2.16, "onset_above_band_gap_eV": 0.47, "onset_of_direct_absorption_at_10_per_μm_eV": 2.77, "direct_absorption_at_589_nm_per_μm": 0.67, "efficiency_of_an_ideal_solar_cell_0.5_μm_thick_by_direct_absorption_percent": 17.2}, "ground_state": {"method": "r²SCAN+rVV10", "program": "dft", "energy_above_hull_meV_per_atom": 0, "magnetic_order": "none"}, "notes_on_the_results": {"notes": ["Every transition is moved up by 0.40 eV, which makes the least direct gap 1.79 eV, as in HSE06. The band gap in HSE06 is 1.69 eV, and without phonons nothing is absorbed between the two.", "The transition across r²SCAN+rVV10's least direct gap, at the zone-boundary point k = (0, 1, 0), is weak: its Kane energy 2|p|²/m is 0.10 eV, as a mean over polarisations (0.29 along a, 0.00 along b and 0.00 along c). The first transition at that point whose mean Kane energy is 1 eV or more lies 0.96 eV higher.", "Direct absorption that is under 1 per μm, but can still matter in a thick piece, begins at the least direct gap of 1.79 eV.", "Some polarisation reaches 1 per μm at 1.88 eV, and at 2.43 eV all of them do, a spread of 0.55 eV. By axis, it is first reached at 1.88 eV along a, 2.16 eV along b and 2.43 eV along c.", "Up to 9 eV, the mean ε₂, smoothed by 0.1 eV, has peaks of 12 at 3.2 eV and 8.5 at 6.6 eV.", "Light of 589 nm lies above the direct gap, so the index there is the real part of a complex one, which we haven't tested and which can change fast with the wavelength. The mean index rises by 0.3980 from 656 to 486 nm, for an Abbe number of 5.2, which doesn't count, since the crystal absorbs at or near those wavelengths.", "Sunlight (AM1.5G) offers 22.9 mA/cm² above the band gap of 1.69 eV, of which a film 500 nm thick on a mirror, with no reflection at its front, absorbs 13.6 by direct transitions. With only the radiative loss of a perfect absorber with that gap, a film's efficiency would be 17.2%.", "Spin–orbit coupling, which is left out, narrows the least direct gap by 0.17 eV, and may move the onsets by as much. The absorption at 589 nm could then be much stronger."]}, "run_times": {"this_property": ["HSE06 single point with band energies (12 atoms, 48 k-points, bands at 1 k-point): 42 s on 32 vCPUs (Intel Xeon).", "r²SCAN+rVV10 single point with independent-particle optics (12 atoms, 40 k-points, 20-point k-mesh for the optics, 183 bands, k·p interpolation between the k-points): 2.6 min on 4 vCPUs (Intel Xeon).", "r²SCAN+rVV10 single point with independent-particle optics (12 atoms, 40 k-points, 1 k-point for the optics, 45 empty bands): 58 s on 4 vCPUs (Intel Xeon).", "Together these used 37 vCPU-minutes."]}}